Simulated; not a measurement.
{"formula": "Bi", "space_group": "R-3m", "property": "relaxed structure and ground state", "method": {"name": "vdW-DF3-opt2", "program": "VASP 6.6.1", "in_general": "The crystal is relaxed with density functional theory in VASP, a plane-wave PAW code, using vdW-DF3-opt2, a nonlocal van der Waals functional, with spin. DFT starts from a learned potential's guess (PET-MAD or PET-OMat) where that lies near the starting structure, and from the starting structure too where the guess goes far. A few collinear magnetic orders are tried wherever a moment survives, and the relaxation keeps the starting symmetry unless such an order lowers it. All this is at 0 K, for perfectly ordered crystals, without zero-point energy, spin–orbit coupling or a Hubbard U. VASP gives the energies, forces and stresses, and our own optimiser moves the atoms and the cell, with the stress corrected for the finite cutoff."}, "values": {"volume_Å3_per_atom": 35.62, "density_g_per_cm3": 9.74, "formation_energy_eV_per_atom": 0.0, "band_gap_eV": 0.0, "magnetic_order": "none"}, "structure": {"cell": {"a": 4.566, "c": 11.836}, "sites": [["Bi", "6c", 0, 0, 0.2352]], "relaxed_in": "vdW-DF3-opt2", "starting_structure": "a measured one from the Crystallography Open Database", "before_relaxation": {"space_group": "R-3m", "cell": {"a": 4.546, "c": 11.862}, "sites": [["Bi", "6c", 0, 0, 0.2339]]}}, "measured": ["Measured at 298 K: a = 4.546 Å and c = 11.862 Å (Schiferl and Barrett, Journal of Applied Crystallography, 1969; COD 9009658). The relaxed volume is 0.7% larger. In the measured cell, the relaxed fractional coordinates put every atom within 0.02 Å of its measured place."], "notes_on_the_results": {"notes": ["Relaxed Bi: space group R-3m, 2 atoms in the primitive cell, 35.62 Å³ per atom, 9.74 g/cm³", "Neighbours: Bi has 6 Bi (3 at 3.10 and 3 at 3.51 Å) [octahedron, uneven bonds, angles 81 to 95°].", "The strongest bonds, judged by their lengths, form a three-dimensional network, which would be layers without the Bi–Bi bonds of 3.51 Å or more.", "Formation energy: 0.000 eV per atom, from rhombohedral Bi (space group R-3m).", "Magnetism: no moments survive from a start with parallel spins.", "Band gap (vdW-DF3-opt2): none, as the valence and conduction bands overlap, by at least 0.34 eV. The density of states at the Fermi level, averaged over about 0.1 eV, is 0.09 per eV per atom."]}, "run_times": {"this_calculation": ["VASP, vdW-DF3-opt2 single point (2 atoms, 4×4×4 k-mesh, spin-polarised, light settings): 8 s on 16 vCPUs (AMD EPYC).", "The learned potential PET-OMat, finite-difference Hessian to precondition DFT's relaxation, 3 runs (2 atoms): 9 to 13 s each on 4 vCPUs (AMD EPYC), summing to 31 s.", "VASP, vdW-DF3-opt2 relaxation, 3 runs (2 atoms): from 27 s (5×5×5 k-mesh, 3 steps) to 52 s (5×5×5 k-mesh, 5 steps) on 16 vCPUs (AMD EPYC), summing to 1.8 min.", "VASP, vdW-DF3-opt2 single point with band energies (2 atoms, 320 k-points, bands at 847 k-points): 84 s on 16 vCPUs (Intel Xeon).", "Together these used 56 vCPU-minutes."]}}